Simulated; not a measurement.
{"material": "amorphous Si₆₁Mg₃₉ oxide", "family": "silicate glasses and oxynitrides", "design": {"base": "Si", "second": "Mg", "second_percent": 39, "third": null, "third_percent": 0, "fourth": null, "fourth_percent": 0, "nitrogen": 0}, "nominal_atomic_percent": {"Mg": 14.94, "O": 61.69, "Si": 23.37}, "method": "One cell of this glass, which learned potentials quenched from the melt and DFT then relaxed. One cell's values scatter about the glass's. Springs kept the hot anions from pairing. So fast a quench leaves more disorder than a real glass has, and the composition may really crystallise or unmix. VASP then calculated the cells in r²SCAN+rVV10 at one k-point, without spin. A cell counts as relaxed if no force is over 0.15 eV/Å. A learned potential proposes how the ions follow a strain or a field, and directions in which it slides are pinned. That can leave one cell's modulus a fifth too high. The moduli are Voigt's averages, an upper bound. Neighbours are counted within 1.32 times the cation's usual distance to its three nearest anions, and their means are over the cations. The mean bond length averages each kind of bond's median. The formation energy is from the elements' crystals and molecules, whose runs had their own cutoff and k-meshes, with no correction. The electrons' responses are plain r²SCAN's. The spectrum is of independent electrons on a finer mesh, with the empty bands raised by HSE06's shift. Tauc's line is fitted where α is 30,000 to 200,000 per cm, and no gap is given where it ends well below the cells' lowest transitions. The index is at 633 nm, from ε∞ in a finite field, with that spectrum's dispersion.", "check_against_measurements": {"summary": "Against measurements on dense films and bulk glasses of oxides and oxynitrides, this method's mean error, and its root-mean-square error in a change, were: density 1% low and 5% (45 cases); Young's modulus 18% low and 21% (29 cases); index 1% high and 3% (34 cases); dielectric constant κ 3% low and 37% (76 cases); Tauc gap 13% low and 23% (31 cases, and 1 with no value). Over amorphous materials of all sorts, they were 1% high and 2% for 50 bond lengths, and 1% high and 13% for 53 coordination numbers. No formation energy or thermal conductivity was compared.", "properties": {"density": {"bar": "met", "least_change_taken_as_resolved": "12%"}, "Young's modulus": {"bar": "missed, with an error in a change of 21% (23% among films), against a bar of 11% and 64% for predicting no change", "least_change_taken_as_resolved": "26%"}, "refractive index": {"bar": "missed, with an error in a change of 4.1% among films, against a bar of 3.5% and 19% for predicting no change", "least_change_taken_as_resolved": "7%"}, "dielectric constant κ": {"bar": "missed, with an error in a change of 37% (45% among films), against a bar of 15% and 90% for predicting no change", "least_change_taken_as_resolved": "57%"}, "Tauc gap": {"bar": "missed, with an error in a change of 23%, against a bar of 9% and 39% for predicting no change", "least_change_taken_as_resolved": "26%"}, "mean bond length": {"bar": "missed, with an error in a change of 2.7% among films, against a bar of 2% and 22% for predicting no change", "least_change_taken_as_resolved": "4%"}, "mean coordination number": {"bar": "missed, with an error in a change of 13% (15% among films), against a bar of 10% and 69% for predicting no change", "least_change_taken_as_resolved": "17%"}}}, "atoms_in_the_cell": {"Mg": 15, "O": 63, "Si": 24}, "density_g_per_cm3": 2.694, "youngs_modulus_gpa": 95.974, "mean_coordination": 4.256, "mean_bond_length_angstrom": 1.791, "formation_energy_ev_per_atom": -2.97, "bulk_modulus_gpa": 74.046, "shear_modulus_gpa": 37.374, "failures": [], "structure_from_the_learned_potential": {"cubic_cell_side_angstrom": 10.817, "positions_angstrom": {"Mg": [[10.276, 7.389, 5.543], [5.909, 8.19, 8.212], [9.251, 4.683, 3.634], [9.501, 9.56, 1.734], [8.703, 9.735, 9.278], [7.329, 5.88, 5.442], [2.28, 5.962, 10.797], [0.688, 0.804, 9.218], [4.996, 8.623, 5.667], [3.261, 1.77, 8.353], [6.997, 3.248, 2.168], [8.673, 1.65, 0.029], [1.821, 9.763, 6.337], [2.516, 8.045, 2.022], [5.741, 2.118, 9.873]], "O": [[8.165, 9.449, 0.33], [8.73, 5.961, 9.861], [2.283, 9.401, 10.453], [3.874, 4.767, 10.386], [2.789, 2.026, 3.399], [6.184, 8.943, 4.12], [8.251, 2.858, 7.485], [9.007, 5.76, 1.483], [3.96, 9.077, 2.682], [6.525, 1.538, 6.024], [5.707, 6.887, 6.411], [10.613, 9.837, 9.774], [1.323, 4.335, 3.521], [5.618, 6.62, 9.67], [1.21, 6.679, 6.425], [3.124, 8.391, 5.718], [9.42, 0.708, 1.584], [4.156, 8.784, 8.57], [5.424, 3.146, 1.032], [7.858, 8.117, 8.521], [8.869, 4.516, 5.477], [3.764, 7.206, 0.656], [0.559, 2.334, 2.033], [3.749, 2.143, 10.218], [1.522, 5.467, 8.731], [8.959, 2.911, 2.953], [1.397, 2.697, 8.816], [7.433, 5.658, 3.428], [5.132, 1.159, 8.202], [0.484, 8.86, 1.4], [8.024, 5.594, 7.481], [8.307, 8.115, 2.741], [2.353, 0.561, 5.576], [9.633, 1.346, 9.124], [6.45, 6.9, 1.288], [10.505, 0.884, 4.005], [5.928, 9.761, 6.834], [6.247, 10.471, 2.067], [9.741, 0.783, 6.493], [6.902, 0.756, 10.621], [7.674, 0.299, 7.988], [1.376, 6.251, 1.646], [4.25, 5.249, 7.921], [8.575, 10.12, 4.414], [4.642, 0.275, 4.182], [0.019, 9.398, 5.531], [8.278, 7.651, 5.338], [4.156, 2.445, 5.593], [6.163, 2.91, 3.802], [10.435, 6.245, 3.855], [5.67, 9.03, 10.751], [2.699, 3.673, 1.403], [10.125, 7.104, 7.828], [10.353, 4.257, 7.715], [2.041, 6.992, 3.892], [3.55, 5.706, 5.489], [8.279, 3.52, 0.387], [10.651, 4.312, 10.381], [2.284, 0.027, 8.297], [1.673, 8.458, 8.013], [0.782, 7.328, 9.97], [5.874, 4.353, 5.952], [6.123, 3.915, 9.218]], "Si": [[3.42, 1.277, 4.689], [9.164, 4.825, 0.106], [8.855, 1.391, 7.706], [2.773, 9.389, 8.892], [8.651, 6.738, 8.474], [6.172, 0.472, 7.211], [6.719, 10.142, 0.542], [5.157, 9.952, 3.153], [0.741, 8.84, 10.634], [4.823, 5.511, 6.455], [7.76, 6.614, 2.184], [5.285, 7.465, 0.267], [9.951, 10.693, 5.137], [2.504, 6.945, 5.454], [5.74, 2.783, 5.284], [1.86, 3.069, 2.636], [7.813, 8.707, 4.237], [1.027, 5.911, 3.15], [10.01, 1.73, 2.69], [0.926, 6.988, 8.222], [8.903, 4.253, 7.026], [0.603, 4.087, 8.922], [5.091, 5.074, 9.31], [3.963, 3.333, 0.452]]}}, "structure_relaxed_by_dft": {"cubic_cell_side_angstrom": 10.805, "positions_angstrom": {"Mg": [[10.255, 7.381, 5.548], [5.905, 8.167, 8.183], [9.242, 4.691, 3.636], [9.489, 9.553, 1.73], [8.681, 9.718, 9.275], [7.319, 5.881, 5.436], [2.285, 5.951, 10.782], [0.691, 0.814, 9.206], [4.986, 8.611, 5.653], [3.256, 1.758, 8.324], [6.993, 3.256, 2.152], [8.663, 1.664, 0.032], [1.817, 9.741, 6.336], [2.515, 8.04, 2.002], [5.729, 2.095, 9.853]], "O": [[8.155, 9.417, 0.34], [8.732, 5.971, 9.859], [2.278, 9.375, 10.452], [3.884, 4.754, 10.379], [2.766, 2.033, 3.412], [6.177, 8.942, 4.115], [8.233, 2.852, 7.456], [9.01, 5.771, 1.489], [3.964, 9.055, 2.678], [6.528, 1.525, 6.002], [5.697, 6.877, 6.396], [10.595, 9.841, 9.758], [1.29, 4.337, 3.5], [5.628, 6.604, 9.653], [1.204, 6.661, 6.419], [3.121, 8.368, 5.719], [9.392, 0.707, 1.584], [4.157, 8.755, 8.564], [5.418, 3.104, 1.029], [7.84, 8.115, 8.516], [8.873, 4.538, 5.476], [3.762, 7.186, 0.646], [0.555, 2.318, 2.016], [3.733, 2.13, 10.192], [1.528, 5.461, 8.728], [8.952, 2.92, 2.953], [1.4, 2.693, 8.8], [7.428, 5.668, 3.432], [5.129, 1.149, 8.182], [0.474, 8.856, 1.401], [7.992, 5.59, 7.485], [8.302, 8.127, 2.753], [2.356, 0.563, 5.601], [9.629, 1.384, 9.126], [6.448, 6.9, 1.291], [10.494, 0.888, 4.004], [5.932, 9.737, 6.818], [6.239, 10.472, 2.062], [9.766, 0.778, 6.509], [6.908, 0.746, 10.595], [7.679, 0.3, 7.978], [1.367, 6.259, 1.63], [4.256, 5.229, 7.914], [8.551, 10.133, 4.445], [4.627, 0.282, 4.173], [0.025, 9.378, 5.51], [8.265, 7.65, 5.352], [4.161, 2.448, 5.587], [6.172, 2.912, 3.787], [10.414, 6.266, 3.85], [5.659, 9.023, 10.737], [2.693, 3.665, 1.397], [10.106, 7.094, 7.804], [10.327, 4.263, 7.727], [2.046, 6.979, 3.881], [3.543, 5.68, 5.481], [8.263, 3.532, 0.394], [10.648, 4.307, 10.382], [2.283, 0.021, 8.301], [1.671, 8.448, 8.003], [0.757, 7.321, 9.951], [5.882, 4.343, 5.943], [6.134, 3.893, 9.212]], "Si": [[3.41, 1.282, 4.694], [9.162, 4.832, 0.113], [8.858, 1.398, 7.702], [2.775, 9.37, 8.889], [8.636, 6.736, 8.465], [6.178, 0.462, 7.194], [6.713, 10.126, 0.542], [5.153, 9.946, 3.147], [0.727, 8.833, 10.62], [4.82, 5.493, 6.444], [7.759, 6.625, 2.188], [5.286, 7.454, 0.26], [9.948, 10.686, 5.14], [2.498, 6.923, 5.447], [5.746, 2.777, 5.268], [1.844, 3.069, 2.628], [7.805, 8.711, 4.251], [1.012, 5.922, 3.135], [9.993, 1.728, 2.688], [0.92, 6.978, 8.212], [8.885, 4.256, 7.022], [0.605, 4.083, 8.916], [5.101, 5.057, 9.301], [3.956, 3.314, 0.448]]}}, "run_times": ["melt and quench on the learned potential PET-MAD-S 1.6 (with VASP's single points, to correct its pressure), 6 runs (99 to 102 atoms): 2,812 to 6,003 s each on 4 vCPUs (AMD EPYC, Intel Xeon).", "r²SCAN+rVV10 relaxation in VASP, 6 runs (99 to 102 atoms): 175 to 873 s each on 16 vCPUs (AMD EPYC, Intel Xeon).", "r²SCAN response to a field in VASP, 4 runs (99 to 102 atoms): 674 to 1,679 s each on 16 vCPUs (AMD EPYC, Intel Xeon).", "r²SCAN+rVV10 force constants in VASP, 4 runs (99 to 102 atoms): 388 to 684 s each on 16 vCPUs (AMD EPYC, Intel Xeon).", "r²SCAN+rVV10 elastic constants in VASP, 6 runs (99 to 102 atoms): 623 to 988 s each on 16 vCPUs (AMD EPYC, Intel Xeon).", "HSE06 levels in VASP, 4 runs (99 to 102 atoms): 75 to 143 s each on 16 vCPUs (AMD EPYC, Intel Xeon).", "r²SCAN optical spectrum in VASP, 4 runs (99 to 102 atoms): 360 to 747 s each on 16 vCPUs (AMD EPYC, Intel Xeon).", "r²SCAN response to a field in VASP (again, by damped steps, as the Born charges had missed their sum rule) (102 atoms): 1,156 s on 16 vCPUs (Intel Xeon)."]}